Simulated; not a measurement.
{"reaction": "AsHMe2 → AsMe2 + H", "what": "Loss of H from dimethylarsine as a radical, in the gas", "ligands": {"Me": "methyl"}, "about": "Each species is calculated as one uncharged molecule in vacuum, in its lowest form found, whatever its form in a real solid, liquid or vapour. Molecules are chosen to fill series, and some have never been made.", "series": ["Loss of H from MHMe2 as a radical, in the gas", "Loss of X from AsMe2X as a radical, in the gas", "Loss of H from AsHZ2 as a radical, in the gas"], "method": {"program": "The DFT code, in Gaussian basis sets, with all electrons and scalar relativity (X2C).", "structures": "Shapes, conformers and spins were searched with the learned potential OrbMol-v2. The lowest few of each spin were then relaxed in PBE0-D3(BJ), which also gave the harmonic vibrations. That used x2c-TZVPPall on C and H, and the energies' basis on other atoms.", "energies": "Single points on those structures, each with a search for lower electronic states, in x2c-TZVPPall (quadruple zeta from K on) with added diffuse functions, and with no counterpoise correction. Open shells are unrestricted, and so is a singlet where that lowers it. Each species has the spin that is lowest in ωB97M-V, which is the main method. ωB97M(2) is a double hybrid.", "CCSD(T)": "On restricted Hartree–Fock orbitals, in x2c-TZVPPall, plus MP2's change on going to x2c-QZVPPall with added diffuse functions. Hf to Hg instead have cc-pwCVTZ-PP and cc-pwCVQZ-PP, with core potentials. The valence is correlated, with any shells just under it, and the rest is frozen. It isn't extrapolated to a complete basis.", "thermal_terms": "An ideal gas at 1 bar, of rigid rotors with PBE0-D3(BJ)'s unscaled harmonic vibrations. The entropy of modes under about 100 cm⁻¹ is damped by Grimme's formula. Only one conformer counts, so entropies and free energies of floppy molecules are rough. All the methods share these terms, and the spin–orbit shift.", "charges_and_bond_orders": "Intrinsic charges and spin populations come from the DFT code's own form of intrinsic atomic orbitals, and bond orders are Wiberg–Mayer indices in similar orbitals.", "spin_orbit_coupling": "Only degenerate radicals' first-order lowering is counted, from their PBE0 orbitals, or for a free atom from the DFT code's built-in PBE atom."}, "check_against_measurements": "On 36 measured main-group bond enthalpies (nearly all to H, halogens or alkyls, and none of them to Ga or In), ωB97M-V is off by a mean of 10 kJ/mol (3.1%), and passes the marks that were set beforehand. Its changes between like molecules are 18% off, and 40 of the 40 clear ones have the right sign. The other methods' mean errors are PBE0-D3(BJ) 4.7% on 39, r²SCAN-D4 5.4% on 39, ωB97M(2) 3.3%, CCSD(T) 3.3% on 38. Cases that the two ωB97M functionals were probably fitted to don't count for those.", "check_of_the_search": "Of 139 random reactions that were searched again, with 2.5 times the effort and other random starts, 0 of 263 species and 2 of 32 saddles came out over 4 kJ/mol lower. The largest fall in a barrier was 41 kJ/mol (13%). The reaction enthalpies moved by a mean of 0.1 kJ/mol (0.04%). That leaves out 1 whose repeat hadn't ended.", "products_less_reactants": {"enthalpy_at_298_K_kJ_per_mol": {"ωB97M-V": 299.7, "PBE0-D3(BJ)": 292.4, "r²SCAN-D4": 294.1, "ωB97M(2)": 305.2, "CCSD(T)": 303.7}, "agreement": "The 5 values agree on its sign. They span 13 kJ/mol, or 4% of ωB97M-V's.", "its_parts_kJ_per_mol": {"ωB97M-V electronic energy": 317.9, "spin–orbit shift": 0.0, "PBE0-D3(BJ) zero-point energy": -24.2, "heating to 298 K": 6.0}, "PBE0-D3(BJ)_entropy_at_298_K_J_per_mol_K": 114, "ωB97M-V_Gibbs_energy_at_1_bar_kJ_per_mol": {"298 K": 266, "500 K": 242, "700 K": 218}, "D3(BJ)_dispersion's_part_of_PBE0's_value_kJ_per_mol": 1.8}, "the_broken_bond_in_PBE0-D3(BJ)": {"ligand": "H", "distances_Å": {"As–H": 1.523}, "bond_order": 0.97, "relaxed_force_constant_N_per_m": 274, "ligand's_intrinsic_charge_e": -0.05, "ligand's_Bader_charge_e": -0.3, "electronic_energy_to_part_the_unrelaxed_fragments_kJ_per_mol": 312, "their_relaxation_afterwards_kJ_per_mol": {"the rest": -2, "the ligand": 0}}, "ceilings_on_the_rate": {"method": "A rough ceiling, as no path was searched: the equilibrium constant, times the rate at which the two products would rejoin if every collision of hard spheres 5 Å across did so, and at most kT/h. A barrier to rejoining, a change of spin or the need to line up makes the real rate lower, perhaps by powers of ten. It's the forward rate alone, in the high-pressure limit, so a small molecule at a reactor's pressure can be far slower, and a surface far faster. The rates aren't checked against measurements, and an error of 10 kJ/mol changes one 8-fold at 300 °C. The methods share their entropies, whose error can be tenfold too, and isn't in the spread.", "200 °C": {"log10_of_the_rate_per_s": {"ωB97M-V": -16.5, "PBE0-D3(BJ)": -15.7, "r²SCAN-D4": -15.9, "ωB97M(2)": -17.1, "CCSD(T)": -16.9}, "spread_across_methods_in_powers_of_ten": 1.4, "in_ωB97M-V": {"set_by": "the products' parting", "ΔH_kJ_per_mol": 302, "log10_of_the_prefactor_of_exp(−ΔH/RT)_per_s": 16.9}}, "300 °C": {"log10_of_the_rate_per_s": {"ωB97M-V": -10.7, "PBE0-D3(BJ)": -10.0, "r²SCAN-D4": -10.2, "ωB97M(2)": -11.2, "CCSD(T)": -11.1}, "spread_across_methods_in_powers_of_ten": 1.2, "in_ωB97M-V": {"set_by": "the products' parting", "ΔH_kJ_per_mol": 303, "log10_of_the_prefactor_of_exp(−ΔH/RT)_per_s": 16.9}}, "400 °C": {"log10_of_the_rate_per_s": {"ωB97M-V": -6.6, "PBE0-D3(BJ)": -6.1, "r²SCAN-D4": -6.2, "ωB97M(2)": -7.1, "CCSD(T)": -6.9}, "spread_across_methods_in_powers_of_ten": 1.0, "in_ωB97M-V": {"set_by": "the products' parting", "ΔH_kJ_per_mol": 304, "log10_of_the_prefactor_of_exp(−ΔH/RT)_per_s": 16.9}}}, "species": [{"species": "AsHMe2", "name": "dimethylarsine", "formula": "C2H7As", "spin": "singlet", "starts_relaxed": {"by the learned potential": 16, "by DFT, until clearly higher": 1}, "in_PBE0-D3(BJ)": {"bonds_to_the_centre": [{"ligand": "H", "count": 1, "distances_Å": {"As–H": 1.523}, "bond_order": 0.97, "relaxed_force_constant_N_per_m": 274, "ligand's_intrinsic_charge_e": -0.05}, {"ligand": "Me", "count": 2, "distances_Å": {"As–C": 1.967}, "bond_order": 0.99, "relaxed_force_constant_N_per_m": 245, "ligand's_intrinsic_charge_e": -0.17}], "angles_degrees": {"C–As–C": [97], "C–As–H": [95]}, "centre's_charge_e": {"intrinsic": 0.38, "Bader": 0.86}, "dipole_moment_D": 0.99, "highest_filled_level_eV": -6.85, "orbital_gap_eV": 6.6, "zero_point_energy_kJ_per_mol": 214.8, "entropy_at_298_K_J_per_mol_K": 309, "strongest_harmonic_infrared_bands_[cm⁻¹,km/mol]": [[907, 27], [940, 41], [2162, 141], [3061, 26], [3157, 25]], "atoms_Å": "As 0.000 0.000 0.000; H 1.114 0.904 -0.512; C -0.987 1.430 0.921; H -0.437 1.728 1.813; H -1.139 2.297 0.280; H -1.955 1.035 1.229; C -1.033 0.015 -1.673; H -2.002 -0.443 -1.480; H -1.179 1.026 -2.051; H -0.512 -0.581 -2.421"}}, {"species": "AsMe2", "name": "dimethylarsenic", "formula": "C2H6As", "spin": "doublet", "⟨S²⟩_in_ωB97M-V": 0.753, "starts_relaxed": {"by the learned potential": 16, "by DFT, until clearly higher": 1}, "in_PBE0-D3(BJ)": {"bonds_to_the_centre": [{"ligand": "Me", "count": 2, "distances_Å": {"As–C": 1.963}, "bond_order": 1.01, "relaxed_force_constant_N_per_m": 243, "ligand's_intrinsic_charge_e": -0.17}], "angles_degrees": {"C–As–C": [96]}, "centre's_charge_e": {"intrinsic": 0.34, "Bader": 0.58}, "centre's_intrinsic_spin_population": 0.99, "dipole_moment_D": 1.13, "highest_filled_level_eV": -5.79, "orbital_gap_eV": 3.56, "zero_point_energy_kJ_per_mol": 190.6, "entropy_at_298_K_J_per_mol_K": 309, "strongest_harmonic_infrared_bands_[cm⁻¹,km/mol]": [[589, 31], [912, 22], [1459, 19], [3046, 22], [3156, 14]], "atoms_Å": "As 0.000 0.000 0.000; C 1.621 -0.310 -1.063; H 2.457 0.257 -0.650; H 1.878 -1.371 -1.050; H 1.450 0.003 -2.092; C 0.733 -0.680 1.690; H -0.020 -0.608 2.472; H 1.035 -1.723 1.577; H 1.607 -0.094 1.979"}}, {"species": "H", "name": "hydrogen atom", "formula": "H", "smiles": "[H]", "spin": "doublet", "⟨S²⟩_in_ωB97M-V": 0.75}], "run_times": ["search over shapes, conformers and spins, with the learned potential OrbMol-v2, 2 runs (9 to 10 atoms): 18 to 28 s each on 4 vCPUs (AMD EPYC, Intel Xeon).", "PBE0-D3(BJ) relaxations and vibrations, in the DFT code, 3 runs (1 to 10 atoms): 4 to 68 s each on 4 vCPUs (AMD EPYC, Intel Xeon).", "single points in four functionals, with PBE0's charges and bond orders, in the DFT code, 3 runs (1 to 10 atoms): 7 to 54 s each on 4 vCPUs (AMD EPYC, Intel Xeon).", "CCSD(T) in a triple-zeta basis, and MP2 in a quadruple-zeta one, in the DFT code, 2 runs (9 to 10 atoms): 28 to 69 s each on 8 vCPUs (AMD EPYC).", "CCSD(T) in a triple-zeta basis, and MP2 in a quadruple-zeta one, in the DFT code (1 atoms): 2 s on 4 vCPUs (AMD EPYC).", "PBE0-D3(BJ) single points of the two unrelaxed fragments, in the DFT code (9 atoms): 7 s on 4 vCPUs (AMD EPYC)."]}